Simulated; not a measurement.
{"formula": "V2Ni3Rh4", "space_group": "C2/m", "property": "orbital make-up of the electronic states", "method": {"name": "r²SCAN, with Löwdin's projections of the states", "program": "our DFT code", "known_error": "In our tests on 61 crystals, our DFT code and VASP agreed within 0.05 eV on a centre and 1 point on a share nine times in ten, but another choice of orbitals often changes a share by 10 to 60% of itself, and typically moves a centre by 0.1 eV, or by 0.3 for an early metal's d and 0.7 for a metal's p."}, "notes": ["Our DFT code projects the states on free atoms' orbitals, made orthogonal by Löwdin's method, and our own script averages over energy, so counts and shares are approximate.", "A shell's centre is the mean energy of the middle 80% of its filled states, over all its element's atoms, and its marks are the means around their 10% and 90% points. Its count includes its share of the bonds, so a formally empty shell has one too.", "Energies are from the Fermi level, and states are counted down to −12 eV, or −17 for V 3d. A shell may have gaps between its marks, so its centre is a mean and needn't be a level. Weight in a distant band can pull a mark far out, and the centre too.", "Densities of states are of both spins, and are converged to about 5%, except beside narrow peaks and in dips. Those at the Fermi level are averaged over about 0.1 eV, so beside a steep edge they take in its tail.", "The rest of the states lies in shells that aren't named, such as most elements' outer s, or in no orbital, as between the atoms. Most metals' empty p shells aren't projected on, so their neighbours' counts and shares take in part of that weight."], "caution": "The crystal's structure or ground state is in some doubt; see the notes after the results.", "values": {"filled_shells": {"V 3d": {"electrons_per_atom": 3.8, "centre_eV": -2.39, "lower_mark_eV": -4.9, "upper_mark_eV": -0.4}, "Ni 3d": {"electrons_per_atom": 8.8, "centre_eV": -2.04, "lower_mark_eV": -4.1, "upper_mark_eV": -0.6}, "Rh 4d": {"electrons_per_atom": 8.3, "centre_eV": -3.23, "lower_mark_eV": -5.2, "upper_mark_eV": -0.9}}, "states_at_the_fermi_level_per_eV_per_atom": 1.0, "mean_states_per_eV_per_atom_in_ranges_from_the_fermi_level": {"−1.5 to 0 eV": 1.45, "−0.3 to 0 eV": 0.97, "0 to 0.3 eV": 1.02, "0 to 1.5 eV": 1.07}, "shares_at_the_fermi_level_percent": {"Ni 3d": 35, "Rh 4d": 32, "V 3d": 24, "the rest": 9}, "states_at_the_fermi_level_per_eV_per_atom_of_its_element": {"V 3d": 1.08, "Ni 3d": 1.05, "Rh 4d": 0.71}}, "structure": {"cell": {"a": 8.03, "b": 3.747, "c": 7.765, "beta": 105.23}, "sites": [["V", "4i", 0.3304, 0, 0.7814], ["Ni", "2a", 0, 0, 0], ["Ni", "4i", 0.3348, 0, 0.4539], ["Rh", "4i", 0.0068, 0, 0.3363], ["Rh", "4i", 0.3357, 0, 0.1135]], "relaxed_in": "r²SCAN", "starting_structure": "a calculated one from the Alexandria database"}, "ground_state": {"method": "r²SCAN", "program": "our DFT code", "energy_above_hull_meV_per_atom": 59, "magnetic_order": "ferrimagnetic"}, "notes_on_the_results": {"notes": ["Within 1.5 eV of the Fermi level the density of states, per eV and atom and averaged over about 0.1 eV, is highest (2.00) at the lower end of that range. Within 1.5 eV of the Fermi level it is lowest (0.72) at +0.60 eV.", "The remaining notes are on the crystal's structure and ground state.", "DFT often gives a metal weak moments that the real one lacks, so this one's may not be real."]}, "run_times": {"this_property": ["Our DFT code, r²SCAN single point with density of states (9 atoms, 605 k-points, 3,249-point k-mesh for the density of states, spin-polarised): 1.7 min on 16 vCPUs (AMD EPYC)."]}}